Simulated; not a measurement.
{"series": "on several surfaces: first SiH(NMe₂)₃ binds at X–H and loses NMe₂ as HNMe₂; and in this step H₂O replaces the grafted group's NMe₂ with OH, releasing HNMe₂", "what_changes": "the surface", "about": "These values are gathered from the members' own records, and the series may have further members that aren't given here. A pair of members is compared in the methods that have both. The methods disagree on it if two put it in opposite orders, each by more than any stated margin, and it's otherwise too close to tell if one is within that margin. Signs are counted likewise. A percentage is null where the mean size is within the margin. Agreement between methods doesn't show that they're right.", "quantities": [{"quantity": "the barrier from the lowest earlier minimum on the surface to the saddle, in eV", "methods_and_checks": ["Plane-wave PAW DFT on slabs in VASP 6.6.1, with no zero-point terms. A learned potential proposed the structures, r²SCAN+rVV10 converged them, and any other method is a single point on those. This sort of step missed our check against measurements. Against 4 measured apparent activation energies, of silanes with silica's OH and of water with Al–CH₃, with zero-point terms added, r²SCAN+rVV10 was off by 0.27 eV on average (31% of their mean size), and too low in 2. On the same structures the error was 0.26 eV (30%) in HSE06-D3(BJ), 0.28 eV (33%) in rev-vdW-DF2, 0.48 eV (56%) in RPBE. Of 5 differences over 0.3 eV between those cases, r²SCAN+rVV10 had the right sign in 3, and was off by 0.45 eV (55%) on average. One reference was measured in supercritical CO₂, and one is our slope through two measured rates. No barrier of a metal precursor, or on a nitride, was checked. As a rough test of energies, one molecule's ligand exchanges in r²SCAN+rVV10 released this share of a whole cycle's measured heat, which includes the film's condensation: 72% for Al₂O₃. These checks, and any counts of repeated searches, are from calculations in our DFT code, another code. On our DFT code's structures for 81 cases, VASP's barriers and energies differed from that code's by a mean 0.016 eV in r²SCAN+rVV10 (1.4% of their mean size), by 0.009 eV or less in HSE06-D3(BJ) and RPBE (under 1%), and by 0.031 eV in rev-vdW-DF2 (3%). In the 38 quickest of 64 cases that were repeated whole, r²SCAN+rVV10's values differed by a median 0.013 eV (1%). But three of those searches ended with another path or site, and had values up to fourfold, or 1.5 eV, apart. RPBE has no dispersion term, so can put a state that dispersion binds, as it does a large adsorbed molecule, far too high. The methods' agreement is therefore also counted without it."], "members": [{"member": "amorphous InGaZnO₄ with 6.9 OH per nm²", "note": "Its own record lists a doubt. It lies at whichever site of one amorphous patch its own search chose, so a difference from another member can be that of their sites.", "r²SCAN+rVV10": 0.82, "HSE06-D3(BJ)": 0.78, "rev-vdW-DF2": 0.71, "RPBE": 0.21}, {"member": "hydroxylated monoclinic HfO₂(-111), with 2.3 terminal OH and 2.3 bridging OH per nm²", "note": "Its own record lists a doubt. It counts from the gas bound at another site.", "r²SCAN+rVV10": 1.05, "HSE06-D3(BJ)": 0.99, "rev-vdW-DF2": 1.07, "RPBE": 1.4}, {"member": "hydroxylated α-Al₂O₃(0001), with 15.3 bridging OH per nm²", "note": "Its own record lists a doubt.", "r²SCAN+rVV10": 1.93, "HSE06-D3(BJ)": 2.01, "rev-vdW-DF2": 1.82, "RPBE": 1.88}], "agreement": {"margin": 0.03, "all methods but RPBE": {"on_each_member's_sign": {"agree": 3, "disagree": 0}, "on_each_pair's_order": {"agree": 3, "disagree": 0}}, "all methods": {"on_each_member's_sign": {"agree": 3, "disagree": 0}, "on_each_pair's_order": {"agree": 3, "disagree": 0}}, "HSE06-D3(BJ) against r²SCAN+rVV10": {"on_each_member's_sign": {"agree": 3, "disagree": 0}, "on_each_pair's_order": {"agree": 3, "disagree": 0}, "mean_difference": -0.00667, "mean_absolute_difference_as_percent_of_the_mean_size": 4.7, "mean_absolute_difference_in_changes_between_members_as_percent_of_their_mean_size": 12.6}, "rev-vdW-DF2 against r²SCAN+rVV10": {"on_each_member's_sign": {"agree": 3, "disagree": 0}, "on_each_pair's_order": {"agree": 3, "disagree": 0}, "mean_difference": -0.0667, "mean_absolute_difference_as_percent_of_the_mean_size": 6.3, "mean_absolute_difference_in_changes_between_members_as_percent_of_their_mean_size": 11.7}, "RPBE against r²SCAN+rVV10": {"on_each_member's_sign": {"agree": 3, "disagree": 0}, "on_each_pair's_order": {"agree": 3, "disagree": 0}, "mean_difference": -0.103, "mean_absolute_difference_as_percent_of_the_mean_size": 26.6, "mean_absolute_difference_in_changes_between_members_as_percent_of_their_mean_size": 86.5}}}, {"quantity": "the largest rise on the whole way from the reactants to the products, any desorption included, in eV", "methods_and_checks": ["Plane-wave PAW DFT on slabs in VASP 6.6.1, with no zero-point terms. A learned potential proposed the structures, r²SCAN+rVV10 converged them, and any other method is a single point on those. This sort of step missed our check against measurements. Against 4 measured apparent activation energies, of silanes with silica's OH and of water with Al–CH₃, with zero-point terms added, r²SCAN+rVV10 was off by 0.27 eV on average (31% of their mean size), and too low in 2. On the same structures the error was 0.26 eV (30%) in HSE06-D3(BJ), 0.28 eV (33%) in rev-vdW-DF2, 0.48 eV (56%) in RPBE. Of 5 differences over 0.3 eV between those cases, r²SCAN+rVV10 had the right sign in 3, and was off by 0.45 eV (55%) on average. One reference was measured in supercritical CO₂, and one is our slope through two measured rates. No barrier of a metal precursor, or on a nitride, was checked. As a rough test of energies, one molecule's ligand exchanges in r²SCAN+rVV10 released this share of a whole cycle's measured heat, which includes the film's condensation: 72% for Al₂O₃. These checks, and any counts of repeated searches, are from calculations in our DFT code, another code. On our DFT code's structures for 81 cases, VASP's barriers and energies differed from that code's by a mean 0.016 eV in r²SCAN+rVV10 (1.4% of their mean size), by 0.009 eV or less in HSE06-D3(BJ) and RPBE (under 1%), and by 0.031 eV in rev-vdW-DF2 (3%). In the 38 quickest of 64 cases that were repeated whole, r²SCAN+rVV10's values differed by a median 0.013 eV (1%). But three of those searches ended with another path or site, and had values up to fourfold, or 1.5 eV, apart. RPBE has no dispersion term, so can put a state that dispersion binds, as it does a large adsorbed molecule, far too high. The methods' agreement is therefore also counted without it."], "members": [{"member": "amorphous InGaZnO₄ with 6.9 OH per nm²", "note": "Its own record lists a doubt. It lies at whichever site of one amorphous patch its own search chose, so a difference from another member can be that of their sites.", "r²SCAN+rVV10": 1.12, "HSE06-D3(BJ)": 1.08, "rev-vdW-DF2": 1.01, "RPBE": 0.21}, {"member": "hydroxylated monoclinic HfO₂(-111), with 2.3 terminal OH and 2.3 bridging OH per nm²", "note": "Its own record lists a doubt. It counts from the gas bound at another site.", "r²SCAN+rVV10": 1.05, "HSE06-D3(BJ)": 0.99, "rev-vdW-DF2": 1.07, "RPBE": 1.4}, {"member": "hydroxylated α-Al₂O₃(0001), with 15.3 bridging OH per nm²", "note": "Its own record lists a doubt.", "r²SCAN+rVV10": 1.93, "HSE06-D3(BJ)": 2.01, "rev-vdW-DF2": 1.82, "RPBE": 1.88}], "agreement": {"margin": 0.03, "all methods but RPBE": {"on_each_member's_sign": {"agree": 3, "disagree": 0}, "on_each_pair's_order": {"agree": 2, "disagree": 1}}, "all methods": {"on_each_member's_sign": {"agree": 3, "disagree": 0}, "on_each_pair's_order": {"agree": 2, "disagree": 1}}, "HSE06-D3(BJ) against r²SCAN+rVV10": {"on_each_member's_sign": {"agree": 3, "disagree": 0}, "on_each_pair's_order": {"agree": 3, "disagree": 0}, "mean_difference": -0.00667, "mean_absolute_difference_as_percent_of_the_mean_size": 4.4, "mean_absolute_difference_in_changes_between_members_as_percent_of_their_mean_size": 15.9}, "rev-vdW-DF2 against r²SCAN+rVV10": {"on_each_member's_sign": {"agree": 3, "disagree": 0}, "on_each_pair's_order": {"agree": 2, "disagree": 1}, "mean_difference": -0.0667, "mean_absolute_difference_as_percent_of_the_mean_size": 5.9, "mean_absolute_difference_in_changes_between_members_as_percent_of_their_mean_size": 14.8}, "RPBE against r²SCAN+rVV10": {"on_each_member's_sign": {"agree": 3, "disagree": 0}, "on_each_pair's_order": {"agree": 2, "disagree": 1}, "mean_difference": -0.203, "mean_absolute_difference_as_percent_of_the_mean_size": 32.0, "mean_absolute_difference_in_changes_between_members_as_percent_of_their_mean_size": 143.2}}}, {"quantity": "the saddle's energy from the gas, in eV", "methods_and_checks": ["Plane-wave PAW DFT on slabs in VASP 6.6.1, with no zero-point terms. A learned potential proposed the structures, r²SCAN+rVV10 converged them, and any other method is a single point on those. This sort of step missed our check against measurements. Against 4 measured apparent activation energies, of silanes with silica's OH and of water with Al–CH₃, with zero-point terms added, r²SCAN+rVV10 was off by 0.27 eV on average (31% of their mean size), and too low in 2. On the same structures the error was 0.26 eV (30%) in HSE06-D3(BJ), 0.28 eV (33%) in rev-vdW-DF2, 0.48 eV (56%) in RPBE. Of 5 differences over 0.3 eV between those cases, r²SCAN+rVV10 had the right sign in 3, and was off by 0.45 eV (55%) on average. One reference was measured in supercritical CO₂, and one is our slope through two measured rates. No barrier of a metal precursor, or on a nitride, was checked. As a rough test of energies, one molecule's ligand exchanges in r²SCAN+rVV10 released this share of a whole cycle's measured heat, which includes the film's condensation: 72% for Al₂O₃. These checks, and any counts of repeated searches, are from calculations in our DFT code, another code. On our DFT code's structures for 81 cases, VASP's barriers and energies differed from that code's by a mean 0.016 eV in r²SCAN+rVV10 (1.4% of their mean size), by 0.009 eV or less in HSE06-D3(BJ) and RPBE (under 1%), and by 0.031 eV in rev-vdW-DF2 (3%). In the 38 quickest of 64 cases that were repeated whole, r²SCAN+rVV10's values differed by a median 0.013 eV (1%). But three of those searches ended with another path or site, and had values up to fourfold, or 1.5 eV, apart. RPBE has no dispersion term, so can put a state that dispersion binds, as it does a large adsorbed molecule, far too high. The methods' agreement is therefore also counted without it."], "members": [{"member": "amorphous InGaZnO₄ with 6.9 OH per nm²", "note": "Its own record lists a doubt. It lies at whichever site of one amorphous patch its own search chose, so a difference from another member can be that of their sites.", "r²SCAN+rVV10": 0.02, "HSE06-D3(BJ)": 0.04, "rev-vdW-DF2": -0.01, "RPBE": -0.14}, {"member": "hydroxylated monoclinic HfO₂(-111), with 2.3 terminal OH and 2.3 bridging OH per nm²", "note": "Its own record lists a doubt.", "r²SCAN+rVV10": -0.37, "HSE06-D3(BJ)": -0.31, "rev-vdW-DF2": -0.18, "RPBE": 0.72}, {"member": "hydroxylated α-Al₂O₃(0001), with 15.3 bridging OH per nm²", "note": "Its own record lists a doubt.", "r²SCAN+rVV10": 1.22, "HSE06-D3(BJ)": 1.35, "rev-vdW-DF2": 1.16, "RPBE": 1.61}], "agreement": {"margin": 0.03, "all methods but RPBE": {"on_each_member's_sign": {"agree": 2, "disagree": 0, "too_close_to_tell": 1}, "on_each_pair's_order": {"agree": 3, "disagree": 0}}, "all methods": {"on_each_member's_sign": {"agree": 1, "disagree": 2}, "on_each_pair's_order": {"agree": 2, "disagree": 1}}, "HSE06-D3(BJ) against r²SCAN+rVV10": {"on_each_member's_sign": {"agree": 2, "disagree": 0, "too_close_to_tell": 1}, "on_each_pair's_order": {"agree": 3, "disagree": 0}, "mean_difference": 0.07, "mean_absolute_difference_as_percent_of_the_mean_size": 13.0, "mean_absolute_difference_in_changes_between_members_as_percent_of_their_mean_size": 6.9}, "rev-vdW-DF2 against r²SCAN+rVV10": {"on_each_member's_sign": {"agree": 2, "disagree": 0, "too_close_to_tell": 1}, "on_each_pair's_order": {"agree": 3, "disagree": 0}, "mean_difference": 0.0333, "mean_absolute_difference_as_percent_of_the_mean_size": 17.4, "mean_absolute_difference_in_changes_between_members_as_percent_of_their_mean_size": 15.7}, "RPBE against r²SCAN+rVV10": {"on_each_member's_sign": {"agree": 1, "disagree": 1, "too_close_to_tell": 1}, "on_each_pair's_order": {"agree": 2, "disagree": 1}, "mean_difference": 0.44, "mean_absolute_difference_as_percent_of_the_mean_size": 101.9, "mean_absolute_difference_in_changes_between_members_as_percent_of_their_mean_size": 78.6}}}, {"quantity": "the adsorption energy, in eV", "methods_and_checks": ["Plane-wave PAW DFT on slabs in VASP 6.6.1, with no zero-point terms. A learned potential proposed the structures, r²SCAN+rVV10 converged them, and any other method is a single point on those. This sort of step missed our check against measurements. Against 4 measured apparent activation energies, of silanes with silica's OH and of water with Al–CH₃, with zero-point terms added, r²SCAN+rVV10 was off by 0.27 eV on average (31% of their mean size), and too low in 2. On the same structures the error was 0.26 eV (30%) in HSE06-D3(BJ), 0.28 eV (33%) in rev-vdW-DF2, 0.48 eV (56%) in RPBE. Of 5 differences over 0.3 eV between those cases, r²SCAN+rVV10 had the right sign in 3, and was off by 0.45 eV (55%) on average. One reference was measured in supercritical CO₂, and one is our slope through two measured rates. No barrier of a metal precursor, or on a nitride, was checked. As a rough test of energies, one molecule's ligand exchanges in r²SCAN+rVV10 released this share of a whole cycle's measured heat, which includes the film's condensation: 72% for Al₂O₃. These checks, and any counts of repeated searches, are from calculations in our DFT code, another code. On our DFT code's structures for 81 cases, VASP's barriers and energies differed from that code's by a mean 0.016 eV in r²SCAN+rVV10 (1.4% of their mean size), by 0.009 eV or less in HSE06-D3(BJ) and RPBE (under 1%), and by 0.031 eV in rev-vdW-DF2 (3%). In the 38 quickest of 64 cases that were repeated whole, r²SCAN+rVV10's values differed by a median 0.013 eV (1%). But three of those searches ended with another path or site, and had values up to fourfold, or 1.5 eV, apart. RPBE has no dispersion term, so can put a state that dispersion binds, as it does a large adsorbed molecule, far too high. The methods' agreement is therefore also counted without it."], "members": [{"member": "amorphous InGaZnO₄ with 6.9 OH per nm²", "note": "Its own record lists a doubt. It lies at whichever site of one amorphous patch its own search chose, so a difference from another member can be that of their sites.", "r²SCAN+rVV10": -0.8, "HSE06-D3(BJ)": -0.74, "rev-vdW-DF2": -0.73, "RPBE": -0.35}, {"member": "hydroxylated monoclinic HfO₂(-111), with 2.3 terminal OH and 2.3 bridging OH per nm²", "note": "Its own record lists a doubt.", "r²SCAN+rVV10": -1.42, "HSE06-D3(BJ)": -1.3, "rev-vdW-DF2": -1.25, "RPBE": -0.68}, {"member": "hydroxylated α-Al₂O₃(0001), with 15.3 bridging OH per nm²", "note": "Its own record lists a doubt.", "r²SCAN+rVV10": -0.7, "HSE06-D3(BJ)": -0.66, "rev-vdW-DF2": -0.66, "RPBE": -0.27}], "agreement": {"margin": 0.03, "all methods but RPBE": {"on_each_member's_sign": {"agree": 3, "disagree": 0}, "on_each_pair's_order": {"agree": 3, "disagree": 0}}, "all methods": {"on_each_member's_sign": {"agree": 3, "disagree": 0}, "on_each_pair's_order": {"agree": 3, "disagree": 0}}, "HSE06-D3(BJ) against r²SCAN+rVV10": {"on_each_member's_sign": {"agree": 3, "disagree": 0}, "on_each_pair's_order": {"agree": 3, "disagree": 0}, "mean_difference": 0.0733, "mean_absolute_difference_as_percent_of_the_mean_size": 7.5, "mean_absolute_difference_in_changes_between_members_as_percent_of_their_mean_size": 11.1}, "rev-vdW-DF2 against r²SCAN+rVV10": {"on_each_member's_sign": {"agree": 3, "disagree": 0}, "on_each_pair's_order": {"agree": 3, "disagree": 0}, "mean_difference": 0.0933, "mean_absolute_difference_as_percent_of_the_mean_size": 9.6, "mean_absolute_difference_in_changes_between_members_as_percent_of_their_mean_size": 18.1}, "RPBE against r²SCAN+rVV10": {"on_each_member's_sign": {"agree": 3, "disagree": 0}, "on_each_pair's_order": {"agree": 3, "disagree": 0}, "mean_difference": 0.54, "mean_absolute_difference_as_percent_of_the_mean_size": 55.5, "mean_absolute_difference_in_changes_between_members_as_percent_of_their_mean_size": 43.1}}}, {"quantity": "the reaction energy, in eV", "methods_and_checks": ["Plane-wave PAW DFT on slabs in VASP 6.6.1, with no zero-point terms. A learned potential proposed the structures, r²SCAN+rVV10 converged them, and any other method is a single point on those. This sort of step missed our check against measurements. Against 4 measured apparent activation energies, of silanes with silica's OH and of water with Al–CH₃, with zero-point terms added, r²SCAN+rVV10 was off by 0.27 eV on average (31% of their mean size), and too low in 2. On the same structures the error was 0.26 eV (30%) in HSE06-D3(BJ), 0.28 eV (33%) in rev-vdW-DF2, 0.48 eV (56%) in RPBE. Of 5 differences over 0.3 eV between those cases, r²SCAN+rVV10 had the right sign in 3, and was off by 0.45 eV (55%) on average. One reference was measured in supercritical CO₂, and one is our slope through two measured rates. No barrier of a metal precursor, or on a nitride, was checked. As a rough test of energies, one molecule's ligand exchanges in r²SCAN+rVV10 released this share of a whole cycle's measured heat, which includes the film's condensation: 72% for Al₂O₃. These checks, and any counts of repeated searches, are from calculations in our DFT code, another code. On our DFT code's structures for 81 cases, VASP's barriers and energies differed from that code's by a mean 0.016 eV in r²SCAN+rVV10 (1.4% of their mean size), by 0.009 eV or less in HSE06-D3(BJ) and RPBE (under 1%), and by 0.031 eV in rev-vdW-DF2 (3%). In the 38 quickest of 64 cases that were repeated whole, r²SCAN+rVV10's values differed by a median 0.013 eV (1%). But three of those searches ended with another path or site, and had values up to fourfold, or 1.5 eV, apart. RPBE has no dispersion term, so can put a state that dispersion binds, as it does a large adsorbed molecule, far too high. The methods' agreement is therefore also counted without it."], "members": [{"member": "amorphous InGaZnO₄ with 6.9 OH per nm²", "note": "Its own record lists a doubt. In RPBE another of its products lies lower. It lies at whichever site of one amorphous patch its own search chose, so a difference from another member can be that of their sites.", "r²SCAN+rVV10": -0.43, "HSE06-D3(BJ)": -0.48, "rev-vdW-DF2": -0.48, "RPBE": -1.31}, {"member": "hydroxylated monoclinic HfO₂(-111), with 2.3 terminal OH and 2.3 bridging OH per nm²", "note": "Its own record lists a doubt.", "r²SCAN+rVV10": -1.15, "HSE06-D3(BJ)": -1.1, "rev-vdW-DF2": -0.98, "RPBE": -0.94}, {"member": "hydroxylated α-Al₂O₃(0001), with 15.3 bridging OH per nm²", "note": "Its own record lists a doubt.", "r²SCAN+rVV10": -0.71, "HSE06-D3(BJ)": -0.64, "rev-vdW-DF2": -0.63, "RPBE": -1.13}], "agreement": {"margin": 0.03, "all methods but RPBE": {"on_each_member's_sign": {"agree": 3, "disagree": 0}, "on_each_pair's_order": {"agree": 3, "disagree": 0}}, "all methods": {"on_each_member's_sign": {"agree": 3, "disagree": 0}, "on_each_pair's_order": {"agree": 0, "disagree": 3}}, "HSE06-D3(BJ) against r²SCAN+rVV10": {"on_each_member's_sign": {"agree": 3, "disagree": 0}, "on_each_pair's_order": {"agree": 3, "disagree": 0}, "mean_difference": 0.0233, "mean_absolute_difference_as_percent_of_the_mean_size": 7.4, "mean_absolute_difference_in_changes_between_members_as_percent_of_their_mean_size": 16.7}, "rev-vdW-DF2 against r²SCAN+rVV10": {"on_each_member's_sign": {"agree": 3, "disagree": 0}, "on_each_pair's_order": {"agree": 3, "disagree": 0}, "mean_difference": 0.0667, "mean_absolute_difference_as_percent_of_the_mean_size": 13.1, "mean_absolute_difference_in_changes_between_members_as_percent_of_their_mean_size": 30.6}, "RPBE against r²SCAN+rVV10": {"on_each_member's_sign": {"agree": 3, "disagree": 0}, "on_each_pair's_order": {"agree": 0, "disagree": 3}, "mean_difference": -0.363, "mean_absolute_difference_as_percent_of_the_mean_size": 65.9, "mean_absolute_difference_in_changes_between_members_as_percent_of_their_mean_size": 151.4}}}]}